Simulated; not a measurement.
{"formula": "C14H8Mn2N12W", "space_group": "P-1", "property": "electric field gradients and quadrupole couplings", "method": {"name": "r²SCAN+rVV10", "program": "dft", "known_error": "In our tests on 74 crystals, none a known magnet or with a U, 83 quadrupole couplings lay typically 10% from the measured ones, but small ones can be far off, and in four salts with nearly degenerate d orbitals Fe's Mössbauer splittings were mostly 1.6 to 3 times too large."}, "notes": ["The gradients are for atoms at rest. Vzz is the tensor's principal value of largest size. A coupling is the size of eQVzz/h, for the isotope's tabulated quadrupole moment Q (Stone, IAEA, INDC(NDS)-0833, 2021). A site's number counts its element's sites in the structure's order.", "Spin–orbit coupling is left out, which can move the gradients at and beside W. In our tests it moved some heavy elements' by next to nothing, and Bi's in Bi₂Se₃ by over half.", "We haven't compared a gradient at W with measurement, so the known error doesn't cover it.", "The gradients are those of the magnetic state, whose order, uneven filling of the orbitals or slight distortion can give a site a gradient or an asymmetry that the structure's symmetry forbids. Where it makes a site's atoms differ, the largest is given. An NQR line leaves out the hyperfine field of that order, which would split it.", "Our tests had no ²H, and no ¹⁴N in a molecule. Where water or a CH₃, NH₃ or NH₄ group turns, a measured coupling is an average, and can be far smaller.", "The remaining notes are on the crystal's structure and ground state.", "Without a U, the gap in r²SCAN+rVV10 of a compound with moments on an open d shell can be several times too narrow.", "r²SCAN+rVV10 can choose the wrong magnetic order, or give one to a crystal that really has none."], "caution": "Some of these results are doubtful; see the notes after them.", "structure": {"cell": {"a": 9.721, "b": 9.786, "c": 10.752, "alpha": 95.15, "beta": 104.42, "gamma": 102.39}, "sites": [["Mn", "2i", 0.1142, 0.2339, 0.4719], ["Mn", "2i", 0.347, 0.7161, 0.1969], ["W", "2i", 0.4263, 0.7346, 0.7127], ["C", "2i", 0.0128, 0.6204, 0.1958], ["C", "2i", 0.0317, 0.6819, 0.0111], ["C", "2i", 0.0587, 0.9697, 0.2492], ["C", "2i", 0.0708, 0.9334, 0.3707], ["C", "2i", 0.1265, 0.3987, 0.8813], ["C", "2i", 0.1604, 0.1207, 0.7312], ["C", "2i", 0.2102, 0.7725, 0.6766], ["C", "2i", 0.2738, 0.5369, 0.6325], ["C", "2i", 0.3723, 0.7267, 0.8944], ["C", "2i", 0.3765, 0.1665, 0.1362], ["C", "2i", 0.3565, 0.7326, 0.5063], ["C", "2i", 0.3984, 0.2506, 0.3732], ["C", "2i", 0.4789, 0.4373, 0.2315], ["C", "2i", 0.4694, 0.9603, 0.7233], ["N", "2i", 0.0676, 0.1232, 0.6182], ["N", "2i", 0.0877, 0.0649, 0.8126], ["N", "2i", 0.0896, 0.7816, 0.6485], ["N", "2i", 0.111, 0.6705, 0.1275], ["N", "2i", 0.1119, 0.3592, 0.9974], ["N", "2i", 0.1865, 0.4327, 0.582], ["N", "2i", 0.2663, 0.1093, 0.0611], ["N", "2i", 0.2969, 0.2395, 0.4137], ["N", "2i", 0.3524, 0.7259, 0.9966], ["N", "2i", 0.3228, 0.7253, 0.3939], ["N", "2i", 0.4262, 0.531, 0.2054], ["N", "2i", 0.4964, 0.9166, 0.2615], ["H", "2i", 0.049, 0.6026, 0.2948], ["H", "2i", 0.0745, 0.7172, 0.933], ["H", "2i", 0.1399, 0.0143, 0.2022], ["H", "2i", 0.1389, 0.0604, 0.9079], ["H", "2i", 0.1682, 0.9389, 0.4474], ["H", "2i", 0.1956, 0.3598, 0.0752], ["H", "2i", 0.2321, 0.4369, 0.8653], ["H", "2i", 0.2782, 0.1555, 0.7555]], "relaxed_in": "r²SCAN+rVV10", "starting_structure": "a measured one from the Crystallography Open Database"}, "values": {"sites": {"Mn1": {"Vzz_1e21_V_per_m2": -4.15, "asymmetry": 0.41, "Vzz_axis": "at 17° to its shortest bond (to N)", "isotope": "55Mn", "quadrupole_coupling_size_MHz": 33.1, "highest_NQR_line_MHz": 9.62}, "Mn2": {"Vzz_1e21_V_per_m2": 2.72, "asymmetry": 0.42, "Vzz_axis": "towards a neighbouring N", "isotope": "55Mn", "quadrupole_coupling_size_MHz": 21.7, "highest_NQR_line_MHz": 6.31}, "W": {"Vzz_1e21_V_per_m2": 19.7, "asymmetry": 0.62}, "C1": {"Vzz_1e21_V_per_m2": -2.12, "asymmetry": 0.03}, "C2": {"Vzz_1e21_V_per_m2": -1.96, "asymmetry": 0.08}, "C3": {"Vzz_1e21_V_per_m2": -2.6, "asymmetry": 0.15}, "C4": {"Vzz_1e21_V_per_m2": -2.1, "asymmetry": 0.12}, "C5": {"Vzz_1e21_V_per_m2": -2.45, "asymmetry": 0.51}, "C6": {"Vzz_1e21_V_per_m2": -1.94, "asymmetry": 0.17}, "C7": {"Vzz_1e21_V_per_m2": -5.83, "asymmetry": 0.03}, "C8": {"Vzz_1e21_V_per_m2": -5.6, "asymmetry": 0.06}, "C9": {"Vzz_1e21_V_per_m2": -5.56, "asymmetry": 0.06}, "C10": {"Vzz_1e21_V_per_m2": -5.28, "asymmetry": 0.03}, "C11": {"Vzz_1e21_V_per_m2": -5.27, "asymmetry": 0.06}, "C12": {"Vzz_1e21_V_per_m2": -5.56, "asymmetry": 0.11}, "C13": {"Vzz_1e21_V_per_m2": -5.61, "asymmetry": 0.11}, "C14": {"Vzz_1e21_V_per_m2": -5.7, "asymmetry": 0.12}, "N1": {"Vzz_1e21_V_per_m2": -4.91, "asymmetry": 0.61, "isotope": "14N", "quadrupole_coupling_size_MHz": 2.43, "highest_NQR_line_MHz": 2.19}, "N2": {"Vzz_1e21_V_per_m2": -3.04, "asymmetry": 0.99, "isotope": "14N", "quadrupole_coupling_size_MHz": 1.5, "highest_NQR_line_MHz": 1.5}, "N3": {"Vzz_1e21_V_per_m2": -5.38, "asymmetry": 0.17, "isotope": "14N", "quadrupole_coupling_size_MHz": 2.66, "highest_NQR_line_MHz": 2.11}, "N4": {"Vzz_1e21_V_per_m2": -5.45, "asymmetry": 0.41, "isotope": "14N", "quadrupole_coupling_size_MHz": 2.69, "highest_NQR_line_MHz": 2.3}, "N5": {"Vzz_1e21_V_per_m2": -4.56, "asymmetry": 0.12, "isotope": "14N", "quadrupole_coupling_size_MHz": 2.26, "highest_NQR_line_MHz": 1.76}, "N6": {"Vzz_1e21_V_per_m2": -5.26, "asymmetry": 0.32, "isotope": "14N", "quadrupole_coupling_size_MHz": 2.6, "highest_NQR_line_MHz": 2.16}, "N7": {"Vzz_1e21_V_per_m2": -7.17, "asymmetry": 0.09, "isotope": "14N", "quadrupole_coupling_size_MHz": 3.54, "highest_NQR_line_MHz": 2.74}, "N8": {"Vzz_1e21_V_per_m2": -4.68, "asymmetry": 0.3, "isotope": "14N", "quadrupole_coupling_size_MHz": 2.31, "highest_NQR_line_MHz": 1.9}, "N9": {"Vzz_1e21_V_per_m2": -5.9, "asymmetry": 0.32, "isotope": "14N", "quadrupole_coupling_size_MHz": 2.91, "highest_NQR_line_MHz": 2.42}, "N10": {"Vzz_1e21_V_per_m2": -5.97, "asymmetry": 0.16, "isotope": "14N", "quadrupole_coupling_size_MHz": 2.95, "highest_NQR_line_MHz": 2.33}, "N11": {"Vzz_1e21_V_per_m2": -5.38, "asymmetry": 0.28, "isotope": "14N", "quadrupole_coupling_size_MHz": 2.66, "highest_NQR_line_MHz": 2.18}, "N12": {"Vzz_1e21_V_per_m2": -5.61, "asymmetry": 0.31, "isotope": "14N", "quadrupole_coupling_size_MHz": 2.77, "highest_NQR_line_MHz": 2.3}, "H1": {"Vzz_1e21_V_per_m2": 2.96, "asymmetry": 0.08, "isotope": "2H", "quadrupole_coupling_size_MHz": 0.205, "highest_NQR_line_MHz": 0.158}, "H2": {"Vzz_1e21_V_per_m2": 2.91, "asymmetry": 0.1, "isotope": "2H", "quadrupole_coupling_size_MHz": 0.201, "highest_NQR_line_MHz": 0.156}, "H3": {"Vzz_1e21_V_per_m2": 2.86, "asymmetry": 0.09, "isotope": "2H", "quadrupole_coupling_size_MHz": 0.198, "highest_NQR_line_MHz": 0.153}, "H4": {"Vzz_1e21_V_per_m2": 2.62, "asymmetry": 0.16, "isotope": "2H", "quadrupole_coupling_size_MHz": 0.181, "highest_NQR_line_MHz": 0.143}, "H5": {"Vzz_1e21_V_per_m2": 2.96, "asymmetry": 0.09, "isotope": "2H", "quadrupole_coupling_size_MHz": 0.204, "highest_NQR_line_MHz": 0.158}, "H6": {"Vzz_1e21_V_per_m2": 3.58, "asymmetry": 0.14, "isotope": "2H", "quadrupole_coupling_size_MHz": 0.247, "highest_NQR_line_MHz": 0.194}, "H7": {"Vzz_1e21_V_per_m2": 3.0, "asymmetry": 0.09, "isotope": "2H", "quadrupole_coupling_size_MHz": 0.207, "highest_NQR_line_MHz": 0.16}, "H8": {"Vzz_1e21_V_per_m2": 2.86, "asymmetry": 0.11, "isotope": "2H", "quadrupole_coupling_size_MHz": 0.198, "highest_NQR_line_MHz": 0.154}}}, "ground_state": {"method": "r²SCAN+rVV10", "program": "dft", "energy_above_hull_meV_per_atom": 292, "magnetic_order": "antiferromagnetic"}, "notes_on_the_results": {"notes": ["By Löwdin's projections, Mn1's d orbitals hold 5.21 electrons, and dxy + dx²−y² − (dxz + dyz)/2 − dz² is −0.02, with z along the axis of Vzz; Mn2's d orbitals hold 5.20 electrons, and dxy + dx²−y² − (dxz + dyz)/2 − dz² is +0.03, with z along the axis of Vzz. These counts move charge from anions to cations, so they compare only between sites with like neighbours, and to about 0.03 electron. A positive imbalance makes Vzz more positive, but uneven p orbitals, which aren't counted, often outweigh it.", "Where the asymmetry is near 1, Vzz's sign and axis say little.", "The remaining notes are on the crystal's structure and ground state.", "The crystal's relaxation moved far from the starting structure."]}, "run_times": {"this_property": ["r²SCAN+rVV10 single point with electric field gradients (74 atoms, 48 k-points, spin-polarised): 5.6 min on 16 vCPUs (AMD EPYC).", "r²SCAN+rVV10 single point (74 atoms, 48 k-points, spin-polarised): 6.0 min on 16 vCPUs (AMD EPYC).", "Together these used 3.1 vCPU-hours."]}}